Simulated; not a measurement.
{"formula": "ScAlGe2", "space_group": "P4/mmm", "property": "plasma frequency and Fermi velocity", "method": {"name": "r²SCAN", "program": "The DFT code and BoltzTraP2 26.3.1", "known_error": "In our tests on 28 metals, its plasma frequencies missed the measured ones by 13% in the median and were mostly too high, most of all in the magnets Fe and FeSn, at 1.7 and 2.6 times the measured."}, "notes": ["BoltzTraP2 interpolated the bands from 648 irreducible k-points. The sums over the Fermi surface are at 300 K, without spin–orbit coupling. The plasma frequency is Drude's, unscreened. All electrons are taken to have one mean free path λ, which isn't calculated. Correlations that make electrons heavier are left out."], "structure": {"cell": {"a": 4.257, "c": 3.871}, "sites": [["Sc", "1a", 0, 0, 0], ["Al", "1c", 0.5, 0.5, 0], ["Ge", "2e", 0, 0.5, 0.5]], "relaxed_in": "r²SCAN", "starting_structure": "a calculated one from the Alexandria database"}, "values": {"plasma_frequency_eV": 7.78, "rms_fermi_velocity_1e5_m_per_s": 9.85, "resistivity_times_mean_free_path_1e-16_ohm_m2": 8.59, "lowest_plasma_frequency_eV": 7.25, "highest_plasma_frequency_eV": 8.04, "resistivity_times_mean_free_path_along_best_axis_1e-16_ohm_m2": 8.16, "resistivity_times_mean_free_path_along_worst_axis_1e-16_ohm_m2": 9.6}, "ground_state": {"method": "r²SCAN", "program": "dft", "energy_above_hull_meV_per_atom": 136, "magnetic_order": "none"}, "notes_on_the_results": {"notes": ["The plasma frequency is 8.04 eV in the ab plane and 7.25 along c, with a root mean square of 7.78. On their own k-mesh, these sums have 0.42 states per eV and atom at the Fermi level.", "The resistivity times λ is 8.16 × 10⁻¹⁶ Ω m² in the ab plane and 9.60 along c, with a harmonic mean of 8.59."]}, "run_times": {"this_property": ["r²SCAN single point with band energies, 5 runs (4 atoms, 600 k-points): from 7 s (bands at 270 k-points) to 17 s (bands at 648 k-points) on 4 vCPUs (Intel Xeon), summing to 60 s.", "BoltzTraP2, band interpolation and Boltzmann transport, 3 runs (4 atoms, 3 bands): from 5 s (112 irreducible k-points) to 6 s (648 irreducible k-points) on 4 vCPUs (AMD EPYC), summing to 17 s.", "Together these used 5.1 vCPU-minutes."]}}